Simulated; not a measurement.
{"formula": "Ag4InGa", "space_group": "C2/m", "property": "electric field gradients and quadrupole couplings", "method": {"name": "r²SCAN", "program": "dft", "known_error": "In our tests on 74 crystals, 83 quadrupole couplings of various elements lay typically 10% from the measured ones, and within 25% four times in five, though small ones can be far off."}, "notes": ["The gradients are for atoms at rest. Vzz is the tensor's principal value of largest size. A coupling is the size of eQVzz/h, for the isotope's tabulated quadrupole moment Q (Stone, IAEA, INDC(NDS)-0833, 2021).", "Spin–orbit coupling is left out, which can move the gradients at and beside In. In our tests it moved some heavy elements' by next to nothing, and Bi's in Bi₂Se₃ by over half."], "caution": "Some of these results are doubtful; see the notes after them.", "structure": {"cell": {"a": 5.38, "b": 7.915, "c": 5.947, "beta": 118}, "sites": [["Ag", "8j", 0.0198, 0.3153, 0.2591], ["In", "2a", 0, 0, 0], ["Ga", "2c", 0, 0, 0.5]], "relaxed_in": "r²SCAN", "starting_structure": "a calculated one from the Alexandria database"}, "values": {"sites": {"Ag": {"Vzz_1e21_V_per_m2": 1.99, "asymmetry": 0.54}, "In": {"Vzz_1e21_V_per_m2": 10.6, "asymmetry": 0.36, "isotope": "115In", "quadrupole_coupling_size_MHz": 197, "highest_NQR_line_MHz": 32.5}, "Ga": {"Vzz_1e21_V_per_m2": 6.18, "asymmetry": 0.3, "Vzz_axis": "at 80° to its shortest bond (to Ag)", "isotope": "69Ga", "quadrupole_coupling_size_MHz": 25.6, "highest_NQR_line_MHz": 13.0}}}, "ground_state": {"method": "r²SCAN", "program": "dft", "energy_above_hull_meV_per_atom": 72, "magnetic_order": "none"}, "notes_on_the_results": {"notes": ["By Löwdin's projections, Ga's p orbital along the axis of Vzz holds 0.71 electrons, and the two across it 0.94 each on average. These counts move charge from anions to cations, so they compare only between sites with like neighbours, and to about 0.03 electron. In our tests such counts followed large changes of a gradient, but not always those of about 10%.", "At Ag and In, a coarser mesh of k-points may change the gradient by up to a quarter, or by 0.04 × 10²¹ V/m² where it is small."]}, "run_times": {"this_property": ["r²SCAN single point with electric field gradients, 2 runs (6 atoms): 11 s (1,859 k-points) and 19 s (4,046 k-points) on 16 vCPUs (AMD EPYC).", "r²SCAN single point (6 atoms, 900 k-points): 81 s on 4 vCPUs (Intel Xeon).", "Together these used 13 vCPU-minutes."]}}